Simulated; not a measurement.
{"formula": "RbPuVCl6", "space_group": "P-31c", "property": "effective masses", "method": {"name": "r²SCAN+U+rVV10 without spin–orbit coupling or phonons, as the bare bands' conductivity masses, averaged over each edge's carriers at 300 K", "program": "The DFT code and BoltzTraP2 26.3.1"}, "notes": ["A carrier's mass is the harmonic mean over directions.", "The distance to the next band is the least at one k-point, among the states within 0.1 eV of the edge.", "The masses are averaged over magnetic domains.", "The moments are held in their order, which a real crystal may have lost at 300 K. Another order, even of nearly the same energy, can halve or double a heavy mass.", "Values are capped at 50 mₑ. A heavier mass is only rough, and the interpolation's noise can make it far too light.", "These masses can depend strongly on the U, and with the same U two codes differed by a quarter in one of our tests. Real carriers in such a crystal may hop as small polarons, which are left out.", "In reality an actinide's 5f bands are much changed by spin–orbit coupling and by correlation, which are left out, so the figures for any edge that is made of them are only a rough guide.", "The remaining notes are on the crystal's structure and ground state.", "A partly filled 5f shell has several states in r²SCAN, and a calculation can end in one that is up to 0.1 eV per atom above the lowest, with another gap and another ranking of the magnetic orders.", "r²SCAN puts the filled 5f levels of plutonium too high and the empty ones too low, so the real gap may be much wider than r²SCAN's, as it was by 1.5 to 2 eV in our tests of three dioxides.", "With spin–orbit coupling a gap in r²SCAN+U+rVV10 is usually too narrow, so it needn't be nearer the real one than the gap without.", "r²SCAN+U+rVV10 can choose the wrong magnetic order, or give one to a crystal that really has none."], "caution": "Some of these results are doubtful; see the notes after them.", "structure": {"cell": {"a": 6.757, "c": 14.229}, "sites": [["Rb", "2b", 0, 0, 0], ["Pu", "2c", "1/3", "2/3", 0.25], ["V", "2d", "2/3", "1/3", 0.25], ["Cl", "12i", 0.025, 0.3765, 0.6464]], "relaxed_in": "r²SCAN+U+rVV10 (U = 1 eV on V)", "starting_structure": "a calculated one from the Alexandria database"}, "values": {"electron_mass_mₑ": "over 50", "electron_masses_by_direction_mₑ": {"in the ab plane": 47, "along c": "over 50"}, "electron_density_of_states_mass_mₑ": 15, "effective_density_of_conduction_states_at_300_K_per_cm3": 1.4e+21, "conduction_bottom_at": "L", "distance_to_the_next_conduction_band_of_its_spin_eV": 0.02, "hole_mass_mₑ": "over 50", "hole_masses_by_direction_mₑ": {"in the ab plane": "over 50", "along c": "over 50"}, "hole_density_of_states_mass_mₑ": 24, "effective_density_of_valence_states_at_300_K_per_cm3": 2.9e+21, "valence_top_at": "L", "distance_to_the_next_valence_band_of_its_spin_eV": 0.16}, "ground_state": {"method": "r²SCAN+U+rVV10", "program": "dft", "energy_above_hull_meV_per_atom": 62, "magnetic_order": "antiferromagnetic", "kind_of_order_is_decided_in_this_method": false}, "notes_on_the_results": {"notes": ["Electrons, whose edge lies at L: 47.0 mₑ in the ab plane and over 100000 along c, with a harmonic mean of 71. Their density-of-states mass, with all bands and valleys, is 14.7 mₑ. At the edge's own wavevector, the next band of its spin lies 0.08 eV higher. Among the states within 0.1 eV of the edge, that vertical distance falls to about 0.02 eV.", "Holes, whose edge lies at L: 590 mₑ in the ab plane and over 100000 along c, with a harmonic mean of 890. Their density-of-states mass, with all bands and valleys, is 23.5 mₑ. At the edge's own wavevector, the next band of its spin lies 0.17 eV lower. Among the states within 0.1 eV of the edge, that vertical distance falls to about 0.16 eV.", "The gap of these bands, 1.09 eV, is well under HSE06's, 2.82, so their edges may be other states than the real ones, or have other shapes.", "The remaining notes are on the crystal's structure and ground state.", "The ground state's moments on plutonium are the spins alone, without the orbital moments that spin–orbit coupling brings. The real moments on plutonium, and their order, may be quite different, or they may vanish.", "The magnetic order is undecided, since the lowest states are too close to rank with confidence.", "A distortion to a lower symmetry strains the crystal by up to 0.4% and shifts atoms by up to 0.03 Å, which is averaged out in the structure that is given."], "on_the_method": {"known_error": "We have no test on magnets or on bands as narrow as its electrons' and holes', whose masses depend strongly on the functional and the U, and whose real carriers often hop as small polarons."}}, "run_times": {"this_property": ["r²SCAN+U+rVV10 single point with band energies, 4 runs (18 atoms, 75 k-points, spin-polarised): from 5.0 min (bands at 34 k-points) to 14 min (bands at 320 k-points) on 16 vCPUs (Intel Xeon), summing to 41 min.", "BoltzTraP2, band interpolation and Boltzmann transport (18 atoms, 16 bands, 34 irreducible k-points): 4 s on 4 vCPUs (AMD EPYC).", "Together these used 11 vCPU-hours."]}}